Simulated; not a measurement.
{"formula": "NaTlB2Br8", "space_group": "R-3", "property": "refractive index and optical absorption", "method": {"name": "r²SCAN with spin–orbit coupling, by independent particles, with the shift that would give HSE06's gap without the coupling, and without excitons, local fields or phonons", "program": "dft", "known_error": "In our tests it missed 15 measured gaps of compounds of Tl, Pb or Bi by 0.4 eV on average, mostly too low, and eight refractive indices were 4% too high."}, "notes": ["Each transition is smeared by 0.1 eV, which limits how well an onset is placed.", "In our tests on five halides of Tl or Pb, HSE06's gap with the coupling was 0.4 to 1.0 eV narrower than the measured one.", "The remaining notes are on the crystal's structure and ground state.", "Without spin–orbit coupling, the gap in r²SCAN+rVV10 of a halide of Tl or Pb is typically about 10% too narrow.", "With spin–orbit coupling a gap in r²SCAN+rVV10 is usually too narrow, so it needn't be nearer the real one than the gap without."], "structure": {"cell": {"a": 6.389, "c": 27.792}, "sites": [["Na", "3a", 0, 0, 0], ["Tl", "3b", 0, 0, 0.5], ["B", "6c", 0, 0, 0.2452], ["Br", "6c", 0, 0, 0.173], ["Br", "18f", 0.0193, 0.3829, 0.9359]], "relaxed_in": "r²SCAN+rVV10", "starting_structure": "a calculated one from the Alexandria database"}, "values": {"refractive_index_at_long_wavelengths": 1.92, "electronic_permittivity": 3.67, "refractive_index_at_589_nm": 1.96, "refractive_index_at_589_nm_by_polarisation": {"across c": 1.97, "along c": 1.95}, "birefringence_at_long_wavelengths": 0.014, "birefringence_at_589_nm": 0.017, "abbe_number": 29, "onset_of_direct_absorption_at_1_per_μm_eV": 4.9, "onset_above_band_gap_eV": 0.04, "onset_of_direct_absorption_at_10_per_μm_eV": 4.98, "direct_absorption_at_589_nm_per_μm": 0, "efficiency_of_an_ideal_solar_cell_0.5_μm_thick_by_direct_absorption_percent": 0.0}, "ground_state": {"method": "r²SCAN+rVV10", "program": "dft", "energy_above_hull_meV_per_atom": 5, "magnetic_order": "none"}, "notes_on_the_results": {"notes": ["Every transition is moved up by 0.64 eV, which without the coupling would make the least direct gap 5.58 eV, as in HSE06. The coupling narrows r²SCAN's least direct gap by 0.68 eV, to 4.26 eV, which the shift makes 4.90 eV. It narrows r²SCAN's band gap by 0.67 eV, and the same change turns the 5.53 eV in HSE06 into 4.85 eV.", "The polarisations' onsets lie close together: their spread, from where one reaches 1 per μm to where all do, is 0.01 eV.", "Up to 12 eV, the mean ε₂, smoothed by 0.1 eV, has peaks of 5.3 at 7.3 eV and 5.5 at 11.0 eV.", "Without the coupling, by the same functional and shift, absorption would reach 1 per μm at 5.58 eV, which is 0.05 eV above its band gap of 5.53 eV; the index at 589 nm would be 1.95; the Abbe number would be 30.6; a film's efficiency would be 0.0%."]}, "run_times": {"this_property": ["r²SCAN single point, 2 runs (12 atoms): 7 s (32 k-points) and 16 s (196 k-points) on 4 vCPUs (Intel Xeon).", "r²SCAN single point with band energies, 2 runs (12 atoms, 32 k-points): 10 s (bands at 31 k-points) and 16 s (bands at 51 k-points) on 4 vCPUs (Intel Xeon).", "HSE06 single point with band energies (12 atoms, 25 k-points, bands at 7 k-points): 22 s on 16 vCPUs (Intel Xeon).", "r²SCAN+SOC single point with band energies (12 atoms, 32 k-points, with a search for the band edges over many further k-points): 9 s on 16 vCPUs (Intel Xeon).", "r²SCAN+SOC single point with independent-particle optics (12 atoms, 64 k-points, 1,728-point k-mesh for the optics, 202 bands): 7.6 min on 16 vCPUs (Intel Xeon).", "r²SCAN single point with independent-particle optics (12 atoms, 64 k-points, 1,728-point k-mesh for the optics, 101 bands): 21 s on 16 vCPUs (AMD EPYC).", "r²SCAN single point with independent-particle optics (12 atoms, 49 k-points, 101 bands, k·p interpolation between the k-points): 39 s on 4 vCPUs (Intel Xeon).", "Together these used 2.4 vCPU-hours."]}}